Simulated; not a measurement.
{"material": "amorphous Sb₃₈Se₆₂", "family": "selector and phase-change alloys", "design": {"base": "Se", "second": "Sb", "second_percent": 38, "third": null, "third_percent": 0, "fourth": null, "fourth_percent": 0}, "nominal_atomic_percent": {"Sb": 38.0, "Se": 62.0}, "method": "One cell of this glass. A learned potential (a NEP) made a melt of about 100 atoms at 1400 K. The DFT code then cooled it on r²SCAN+rVV10's own forces, from 1200 to 300 K at 14 K/ps under 0.3 GPa, at Γ, with large-core PAW datasets, a cutoff of 300 eV, a smearing of 0.15 eV, steps of 10 fs and a loose convergence of the electrons. It then relaxed the atoms and the volume at 0 K, with its usual datasets. One cell's values scatter about the glass's. The load was chosen to bring six trial glasses near their measured densities when a learned potential cooled them. So fast a quench leaves more disorder than a real glass has, and the composition may really crystallise or unmix. The DFT code calculated the cells in r²SCAN+rVV10 at Γ, without spin. A cell counts as relaxed if no force is over 0.15 eV/Å. A learned potential proposes how the ions follow a strain or a field, and directions in which it slides are pinned. That can leave one cell's modulus a fifth too high. The moduli are Voigt's averages, an upper bound. Neighbours are counted within 0.4 Å of the sum of their covalent radii but not across four-membered rings, and their means are over the atoms. The mean bond length averages each kind of bond's median. The formation energy is from the elements' crystals, in the same build and at the same cutoff but on their own k-meshes, with no correction. The electrons' responses are plain r²SCAN's. ε∞ and the Born charges are by perturbation theory, on a shifted 2×2×2 mesh. The spectrum is the DFT code's, of independent electrons on a 2×2×2 mesh, with the empty bands raised by HSE06's shift. Tauc's line is fitted where α is 100,000 to 400,000 per cm. The index is at 1550 nm, from that spectrum alone. The index leaves out the defects' absorption, below the Tauc gap or under 0.25 eV in r²SCAN. From that cut up to the foot of the range of Tauc's fit, or to 0.2 eV above the cut if that is higher, ε₂ is capped by a curve of Tauc's form, (1 − cut/E)², which is scaled to meet the spectrum there, so that ε₂ falls to zero with no step. That shape is a choice. The cut, and the share of ε₂ that the cap keeps, are the whole glass's. A nearly gapless cell's index can be a fifth from the others'. In plain r²SCAN this cell's gap is 1.14 eV at Γ, but 0.96 eV on the spectrum's mesh, so a gap at Γ overstates its band gap.", "check_against_measurements": "None of these values has been checked against measurements.", "atoms_in_the_cell": {"Sb": 38, "Se": 62}, "density_g_per_cm3": 5.133, "youngs_modulus_gpa": null, "mean_coordination": 2.52, "mean_bond_length_angstrom": 2.621, "formation_energy_ev_per_atom": -0.168, "static_dielectric_constant": 23.44, "refractive_index": 3.188, "tauc_gap_ev": 1.325, "bulk_modulus_gpa": null, "shear_modulus_gpa": null, "electronic_dielectric_constant": 10.207, "hse06_gap_between_levels_at_gamma_ev": 1.507, "failures": [], "structure_relaxed_by_dft": {"cubic_cell_side_angstrom": 14.55, "positions_angstrom": {"Sb": [[3.267, 8.542, 11.292], [4.425, 4.678, 13.746], [5.461, 12.926, 8.991], [0.166, 1.721, 0.166], [12.201, 1.789, 11.421], [13.767, 2.86, 4.421], [7.351, 10.133, 11.742], [1.594, 11.324, 13.236], [9.023, 0.996, 5.242], [9.098, 13.508, 10.817], [3.274, 2.359, 9.939], [11.195, 8.62, 12.144], [3.478, 8.566, 7.319], [13.063, 13.879, 3.133], [13.384, 11.362, 10.394], [3.159, 9.121, 1.029], [7.996, 7.991, 5.532], [14.334, 10.53, 6.355], [11.344, 6.088, 4.271], [2.818, 1.899, 5.372], [11.591, 5.149, 9.005], [6.023, 12.474, 2.733], [9.592, 13.54, 1.582], [10.836, 2.75, 0.862], [7.853, 3.651, 12.828], [13.04, 11.276, 0.261], [0.371, 6.677, 5.917], [1.15, 5.112, 11.429], [8.216, 7.315, 1.758], [5.388, 5.764, 9.225], [12.221, 13.773, 6.915], [3.973, 6.249, 3.196], [8.152, 3.086, 8.539], [1.478, 13.92, 8.295], [5.499, 13.222, 13.671], [5.557, 3.055, 5.332], [3.048, 11.649, 5.536], [10.86, 10.014, 3.355]], "Se": [[1.325, 11.25, 8.462], [0.056, 5.283, 13.797], [11.745, 2.558, 8.998], [4.603, 6.287, 6.778], [5.168, 10.398, 6.401], [5.621, 2.366, 13.33], [7.515, 12.65, 7.313], [6.084, 0.056, 1.249], [1.604, 3.938, 4.207], [10.49, 7.942, 6.049], [1.96, 6.937, 1.748], [6.492, 5.822, 12.601], [0.127, 8.923, 12.298], [3.332, 14.378, 10.412], [2.234, 8.673, 5.034], [13.84, 6.097, 9.932], [0.917, 2.583, 11.19], [3.475, 12.556, 3.182], [8.205, 9.627, 3.376], [5.169, 8.482, 2.537], [8.983, 14.438, 7.746], [8.739, 8.451, 13.021], [12.701, 13.811, 9.491], [12.652, 4.068, 2.341], [0.723, 0.661, 2.441], [11.861, 4.167, 12.532], [8.234, 12.375, 13.038], [10.527, 10.745, 0.858], [10.432, 8.57, 9.689], [9.07, 1.6, 2.311], [9.826, 1.024, 12.233], [10.831, 7.455, 1.925], [5.524, 8.335, 9.874], [6.73, 0.082, 10.482], [12.0, 14.25, 0.712], [5.231, 4.546, 1.659], [13.941, 8.766, 14.546], [1.853, 2.599, 7.725], [12.959, 4.635, 6.229], [13.874, 11.42, 2.81], [7.927, 5.748, 8.718], [11.877, 11.228, 6.992], [6.448, 0.657, 4.845], [8.867, 10.335, 9.565], [8.957, 3.47, 6.117], [3.558, 11.112, 11.5], [4.433, 8.003, 13.538], [8.966, 4.647, 0.499], [10.135, 12.717, 3.979], [11.411, 11.242, 12.184], [1.437, 3.957, 0.563], [13.549, 7.43, 3.841], [10.204, 5.21, 11.253], [5.614, 2.699, 7.916], [2.299, 0.789, 13.501], [0.224, 13.021, 11.864], [3.81, 13.904, 6.936], [5.783, 11.027, 0.542], [2.787, 13.37, 0.114], [7.73, 5.951, 3.924], [0.081, 13.85, 5.832], [13.868, 8.344, 7.661]]}}, "notes_on_the_results": {"why_null": "Values of youngs_modulus_gpa, bulk_modulus_gpa and shear_modulus_gpa that aren't known to be sound are left out."}, "run_times": ["melt and quench on a learned NEP in LAMMPS, and an anneal on PET-MAD-S 1.6, of which only 4 hot melts are used here, 6 runs (100 atoms): 901 to 1,328 s each on 4 vCPUs (AMD EPYC).", "r²SCAN+rVV10 dynamics in the DFT code, for one of a quench's four stages, 16 runs (100 atoms): 171 to 293 s each on one H100.", "r²SCAN+rVV10 relaxation, 4 runs (100 atoms): 177 to 390 s each on 8 vCPUs (Intel Xeon).", "r²SCAN optical spectrum and HSE06 levels in the DFT code, 4 runs (100 atoms): 131 to 472 s each on 16 vCPUs (AMD EPYC, Intel Xeon).", "r²SCAN+rVV10 elastic constants in the DFT code, with the ions' moves proposed by the learned potential PET-MAD-S 1.6, 4 runs (100 atoms): 304 to 422 s each on 16 vCPUs (Intel Xeon).", "r²SCAN response to a field in the DFT code, 4 runs (100 atoms): 21 to 23 s each on one H100.", "r²SCAN+rVV10 force constants in the DFT code, along moves proposed by the learned potential PET-MAD-S 1.6, 4 runs (100 atoms): 182 to 361 s each on 16 vCPUs (AMD EPYC, Intel Xeon)."]}